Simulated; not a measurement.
{"formula": "Fe2CoZnN", "space_group": "P4/mmm", "property": "orbital make-up of the electronic states", "method": {"name": "r²SCAN, with Löwdin's projections of the states", "program": "our DFT code", "known_error": "In our tests on 61 crystals, our DFT code and VASP agreed within 0.05 eV on a centre and 1 point on a share nine times in ten, but another choice of orbitals often changes a share by 10 to 60% of itself, and typically moves a centre by 0.1 eV, or by 0.3 for an early metal's d and 0.7 for a metal's p."}, "notes": ["Our DFT code projects the states on free atoms' orbitals, made orthogonal by Löwdin's method, and our own script averages over energy, so counts and shares are approximate.", "A shell's centre is the mean energy of the middle 80% of its filled states, over all its element's atoms, and its marks are the means around their 10% and 90% points. Its count includes its share of the bonds, so a formally empty shell has one too.", "What a shell has below the lowest energy that is counted, as in the 2s bands of N, O and F, is left out, so its count can be short.", "In our tests against measurement (in arXiv:1505.05245 and arXiv:2007.11150), r²SCAN put the d states of Zn and Cd 1.6 to 3.2 eV too high.", "Energies are from the Fermi level, and states are counted down to −12 eV, or −17 for Zn 3d. A shell may have gaps between its marks, so its centre is a mean and needn't be a level. Weight in a distant band can pull a mark far out, and the centre too.", "Densities of states are of both spins, and are converged to about 5%, except beside narrow peaks and in dips. Those at the Fermi level are averaged over about 0.1 eV, so beside a steep edge they take in its tail.", "The rest of the states lies in shells that aren't named, such as most elements' outer s, or in no orbital, as between the atoms. Most metals' empty p shells aren't projected on, so their neighbours' counts and shares take in part of that weight.", "The remaining notes are on the crystal's structure and ground state.", "r²SCAN can give a metal moments that are too large, or that the real one lacks, and can choose the wrong order."], "structure": {"cell": {"a": 3.774, "c": 3.769}, "sites": [["Fe", "2e", 0, 0.5, 0.5], ["Co", "1a", 0, 0, 0], ["Zn", "1c", 0.5, 0.5, 0], ["N", "1b", 0, 0, 0.5]], "relaxed_in": "r²SCAN", "starting_structure": "a calculated one from the Open Quantum Materials Database"}, "values": {"filled_shells": {"Fe 3d": {"electrons_per_atom": 6.7, "centre_eV": -2.76, "lower_mark_eV": -5.8, "upper_mark_eV": -0.6}, "Co 3d": {"electrons_per_atom": 7.8, "centre_eV": -2.29, "lower_mark_eV": -5.1, "upper_mark_eV": -0.7}, "Zn 3d": {"electrons_per_atom": 10.0, "centre_eV": -7.49, "lower_mark_eV": -7.7, "upper_mark_eV": -7.1}, "N 2p": {"electrons_per_atom": 4.3, "centre_eV": -6.9, "lower_mark_eV": -8.6, "upper_mark_eV": -3.2}}, "states_at_the_fermi_level_per_eV_per_atom": 0.54, "mean_states_per_eV_per_atom_in_ranges_from_the_fermi_level": {"−1.5 to 0 eV": 0.82, "−0.3 to 0 eV": 0.79, "0 to 0.3 eV": 0.39, "0 to 1.5 eV": 0.6}, "shares_at_the_fermi_level_percent": {"Fe 3d": 61, "Co 3d": 26, "N 2p": 4, "Zn 3d": 1, "the rest": 9}, "states_at_the_fermi_level_per_eV_per_atom_of_its_element": {"Fe 3d": 0.81, "Co 3d": 0.71, "Zn 3d": 0.015, "N 2p": 0.1}}, "ground_state": {"method": "r²SCAN", "program": "our DFT code", "energy_above_hull_meV_per_atom": 81, "magnetic_order": "ferromagnetic"}, "notes_on_the_results": {"notes": ["Within 1.5 eV of the Fermi level the density of states, per eV and atom and averaged over about 0.1 eV, is highest (1.21) at −0.95 eV. Within 1.5 eV of the Fermi level it is lowest (0.35) at +0.30 eV."]}, "run_times": {"this_property": ["Our DFT code, r²SCAN single point with density of states (5 atoms, 10×10×10 k-mesh, 17×17×17 k-mesh for the density of states, spin-polarised): 22 s on 16 vCPUs (AMD EPYC)."]}}